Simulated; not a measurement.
{"formula": "Pt6In5B2", "space_group": "P-62m", "property": "optical response and colour of a metal", "method": {"name": "r²SCAN", "program": "dft", "known_error": "In our tests on 21 metals, its reflectance near 633 nm missed the measured one by 4 percentage points in the median, but by 19 to 28 in copper, TiN and AuAl₂, and in an earlier test by 38 in VN."}, "notes": ["The spectrum is that of independent particles, without local fields or spin–orbit coupling. The free electrons' damping isn't calculated, but taken as 0.1 eV. The transitions between bands are smeared by 0.1 eV, and their lifetimes, which would smooth peaks and dips, are left out.", "A reflectance is a flat surface's at normal incidence, and the colour is that of its mirror reflection in daylight. They and ε are means over polarisations. The film is free-standing and has that mean ε, and the sunlight is AM1.5G. The sphere is far smaller than the wavelength, and a value for a range is a mean over photon energy. The dip is the lowest clear local minimum from 390 to 750 nm, and its place is only rough.", "The lowest plasmon is taken as the first energy at which ε₁ rises through zero with an ε₂ under 2, or under 5 if that zero is sharp. The strongest peak of energy loss can lie far higher. Over 8 eV ε₁ often grazes zero, so the plasmon can be many eV wide, and another zero could have counted. Its energy hasn't been tested against measurement."], "structure": {"cell": {"a": 6.849, "c": 5.54}, "sites": [["Pt", "6i", 0.2499, 0, 0.2465], ["In", "2c", "1/3", "2/3", 0], ["In", "3g", 0.5896, 0, 0.5], ["B", "1a", 0, 0, 0], ["B", "1b", 0, 0, 0.5]], "relaxed_in": "r²SCAN", "starting_structure": "a calculated one, made by putting other elements into a structure from the Materials Project or the Crystallography Open Database and relaxing it with the learned potential PET-OMat"}, "values": {"unscreened_plasma_energy_of_free_electrons_eV": 4.38, "least_unscreened_plasma_energy_over_polarisations_eV": 4.17, "polarisation_of_plasmon_and_onset": "none, as they are those of the mean ε", "lowest_plasmon_eV": 13.39, "interband_onset_eV": null, "reflectance_percent": {"450 nm": 53, "550 nm": 51, "633 nm": 48, "650 nm": 48}, "permittivity_at_633_nm": {"ε1": 3.1, "ε2": 15}, "dip_in_reflectance": {"wavelength_nm": 630, "reflectance_percent": 48}, "interband_ε2": {"0.5 eV": 42, "0.75 eV": 34, "1 eV": 26, "1.25 eV": 29, "1.5 eV": 23, "2 eV": 15, "3 eV": 15, "5 eV": 8.4}, "colour_CIELAB": {"L*": 76, "a*": -1, "b*": -3, "C*": 3}, "sunlight_absorbed_by_an_opaque_piece_percent": 44, "daylight_through_a_10_nm_film_percent": 25, "width_of_hyperbolic_range_eV": 0.0, "absorption_of_a_small_sphere_in_water_um2_per_um3": {"400 to 700 nm": 12, "700 to 1350 nm": 6.8}, "mean_interband_ε2_from_800_to_2500_nm": 30}, "ground_state": {"method": "r²SCAN", "program": "dft", "energy_above_hull_meV_per_atom": 50, "magnetic_order": "none"}, "notes_on_the_results": {"notes": ["The free electrons' plasma energy is 4.38 eV (4.5 across c and 4.2 along c). The mean ε₁ first rises through zero at 1.10 eV, but with an ε₂ of 28 that is too damped to count as a plasmon. The lowest zero that is sharp, or has little loss, is the plasmon at 13.39 eV.", "Up to 8 eV, the mean ε₂ of the transitions between bands has a local peak of 19 at 2.3 eV. It is already over 1 at 0.3 eV, the lowest energy that is looked at, so no onset is given. A clear window, in which it stays under 1 just above the plasmon, is looked for only where the plasmon lies under 5 eV.", "At 633 nm, by axis, ε is −1.5 + 19i across c and 12 + 5.7i along c. Depending on the polarisation, it reflects 54% across c and 34% along c, a contrast of 20 points.", "The absorption of a small sphere of it in water has no strong, clear peak between 0.5 and 5 eV, but rises to 66 μm² per μm³ by 5 eV. The sphere's plasmon needs ε₁ near −3.5 and a small ε₂.", "From 2.24 eV to 4.81 eV, ε₁ is negative for one polarisation and positive for another, and that is the widest of several such stretches. But to count as hyperbolic it has to be larger in size than ε₂ in both, and no such range is 0.05 eV wide. Within that stretch it comes nearest at 3.32 eV, where ε is −4.7 + 9.2i across c and 5.7 + 11i along c."]}, "run_times": {"this_property": ["r²SCAN single point with independent-particle optics (13 atoms, 392 k-points, 190 bands, k·p interpolation between the k-points): 2.5 min on 4 vCPUs (AMD EPYC)."]}}